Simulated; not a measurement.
{"formula": "TlBa2YO5", "space_group": "Cmc2_1", "property": "relaxed structure and formation energy", "method": {"name": "r²SCAN", "program": "dft", "known_error": "On oxides and halides in our tests, it missed measured formation enthalpies by 0.07 eV per atom and volumes by 1% on average. Its competing phases and elements may have used any of our builds. Put on one zero, their energies agreed within 0.13 meV per atom in nine of ten, but about one magnetic run in fifty ended in another state."}, "notes": ["A learned potential took the relaxation's first steps, and DFT finished it. No distortion of lower symmetry was looked for, except any that an order of spins or orbitals brings, so the crystal may be unstable against one.", "The values with spin–orbit coupling rest on a further run, with no atom moved. All the others leave it out.", "The hull is built from a list of measured and predicted phases of these elements, in the same method. Most of those were relaxed by a learned potential and then loosely by DFT, which in a few left the potential's cell as it was.", "In our tests the cohesive energies of 22 transition metals missed by 0.4 eV per atom on average, and a compound carries its elements' errors in proportion.", "Without spin–orbit coupling, which lowers free atoms of Tl, Pb, Bi and Po, the cohesive energy is too high.", "A label such as Ba1 counts that element's sites, in the structure's order.", "Our list of phases has no other structure of this formula, so none was compared.", "The gap in r²SCAN is typically 20 to 30% too narrow, by our tests."], "structure": {"cell": {"a": 3.582, "b": 14.831, "c": 11.49}, "sites": [["Tl", "4a", 0, 0.0209, 0], ["Ba", "4a", 0, 0.3601, 0.1741], ["Ba", "4a", 0, 0.3893, 0.7688], ["Y", "4a", 0, 0.2824, 0.4543], ["O", "4a", 0, 0.0061, 0.6812], ["O", "4a", 0, 0.1327, 0.4639], ["O", "4a", 0, 0.189, 0.0786], ["O", "4a", 0, 0.2202, 0.8257], ["O", "4a", 0, 0.4395, 0.4065]], "relaxed_in": "r²SCAN", "before_relaxation": {"source": "a calculated one from the Alexandria database", "space_group": "Cmc2_1", "cell": {"a": 3.632, "b": 14.997, "c": 11.645}, "sites": [["Tl", "4a", 0, 0.0224, 0], ["Ba", "4a", 0, 0.3604, 0.1731], ["Ba", "4a", 0, 0.3898, 0.7697], ["Y", "4a", 0, 0.2816, 0.453], ["O", "4a", 0, 0.0058, 0.6806], ["O", "4a", 0, 0.1327, 0.4625], ["O", "4a", 0, 0.1902, 0.0765], ["O", "4a", 0, 0.2201, 0.8247], ["O", "4a", 0, 0.439, 0.4056]]}}, "values": {"formation_energy_eV_per_atom": -2.558, "energy_above_hull_meV_per_atom": 27, "cohesive_energy_eV_per_atom": 5.28, "band_gap_eV": 1.54, "gap_is_direct": true, "least_direct_gap_eV": 1.54, "density_g_per_cm3": 7.05, "volume_Å3_per_atom": 16.95, "magnetic_order": "none", "formation_energy_with_spin_orbit_eV_per_atom": -2.551, "band_gap_with_spin_orbit_eV": 1.54, "least_direct_gap_with_spin_orbit_eV": 1.54, "dimensions_of_bonding": 3, "is_polar": true, "nearest_neighbours_Å": {"Tl–O": 2.12, "Y–O": 2.22, "Ba–O": 2.59}, "neighbours": {"Tl": "5 O (4 at 2.12 to 2.32 and 1 at 2.65 Å)", "Ba1": "8 O at 2.67 to 3.01 Å", "Ba2": "8 O at 2.59 to 3.05 Å", "Y": "6 O at 2.22 to 2.39 Å [YO₆ octahedron, angles 78 to 101°]", "O1": "1 Tl at 2.12 Å and 4 Ba (2 at 2.67 and 2 at 2.69 Å)", "O2": "1 Y at 2.22 Å, 1 Tl at 2.32 Å and 4 Ba (2 at 2.89 and 2 at 3.01 Å)", "O3": "2 Y at 2.33 Å (100° apart), 1 Tl at 2.65 Å and 3 Ba (1 at 2.77 and 2 at 3.05 Å)", "O4": "2 Y at 2.32 Å (101° apart) and 3 Ba (1 at 2.59 and 2 at 2.77 Å)", "O5": "2 Tl at 2.17 Å (111° apart), 1 Y at 2.39 Å and 2 Ba at 2.92 and 2.99 Å"}, "shortest_distances_of_other_pairs_Å": {"Ba–Y": 3.42, "Tl–Y": 3.46, "Tl–Tl": 3.58, "Ba–Ba": 3.58, "Y–Y": 3.58, "Tl–Ba": 3.59}, "lowest_mixture_of_other_formulas": [{"formula": "Tl2Ba2O5", "space_group": "Pnma", "share_of_atoms": 0.5, "formation_energy_eV_per_atom": -1.769, "structure_is_from": "the Materials Project"}, {"formula": "BaY2O4", "space_group": "Pnma", "share_of_atoms": 0.389, "formation_energy_eV_per_atom": -3.585, "structure_is_from": "the Materials Project"}, {"formula": "BaO", "space_group": "Fm-3m", "share_of_atoms": 0.111, "formation_energy_eV_per_atom": -2.759, "structure_is_from": "the Materials Project"}], "energy_above_that_mixture_meV_per_atom": 27}, "notes_on_the_results": {"notes": ["Through its 5 O, Tl shares edges with 6 Ba and 2 Y, and corners with 2 Tl (Tl–O–Tl 111°), 3 Ba and 1 Y. Through its 8 O, Ba1 shares faces with 3 Ba and 1 Y, edges with 2 Tl, 3 Ba and 2 Y, and corners with 3 Tl, 4 Ba and 2 Y. Through its 8 O, Ba2 shares faces with 3 Ba, edges with 4 Tl, 3 Ba and 3 Y, and corners with 4 Ba and 3 Y. Through its 6 O, Y shares a face with 1 Ba, edges with 2 Tl, 5 Ba and 2 Y, and corners with 1 Tl and 5 Ba.", "The formation energy is relative to hcp Tl, bcc Ba, hcp Y (ferromagnetic in r²SCAN, unlike the real metal; the moments lower that metal by about 40 meV per Y atom) and O₂ molecules.", "No moments survive from a start with parallel spins.", "The band gap is direct, at Γ."]}, "run_times": {"relaxation_and_ground_state": ["The learned potential PET-MAD, first guess at the structure, which DFT may not use (18 atoms): 10 s on 4 vCPUs (AMD EPYC).", "r²SCAN single point, 3 runs (18 atoms): from 15 s (24 k-points) to 42 s (40 k-points, spin-polarised) on 4 vCPUs (Intel Xeon), summing to 89 s.", "r²SCAN relaxation (18 atoms, 40 k-points, 5 steps): 19 s on 16 vCPUs (Intel Xeon).", "r²SCAN single point with band energies (18 atoms, 40 k-points, bands at 66 k-points): 24 s on 16 vCPUs (Intel Xeon).", "r²SCAN single point with band energies (18 atoms, 40 k-points, bands at 4 k-points): 25 s on 4 vCPUs (Intel Xeon).", "r²SCAN+SOC single point with band energies (18 atoms, 24 k-points, bands at 10 k-points): 31 s on 16 vCPUs (Intel Xeon).", "Together these used 28 vCPU-minutes."]}}